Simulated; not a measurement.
{"formula": "CaAl2GeO6", "space_group": "R-3", "property": "relaxed structure and formation energy", "method": {"name": "r²SCAN", "program": "dft", "known_error": "On oxides and halides in our tests, it missed measured formation enthalpies by 0.07 eV per atom and volumes by 1% on average. Its competing phases and elements may have used any of our builds. Put on one zero, their energies agreed within 0.13 meV per atom in nine of ten, but about one magnetic run in fifty ended in another state."}, "notes": ["A learned potential took the relaxation's first steps, and DFT finished it. No distortion of lower symmetry was looked for, except any that an order of spins or orbitals brings, so the crystal may be unstable against one.", "The hull is built from a list of measured and predicted phases of these elements, in the same method. Most of those were relaxed by a learned potential and then loosely by DFT, which in a few left the potential's cell as it was.", "The formation energy is relative to fcc Ca, fcc Al, diamond Ge and O₂ molecules.", "Our list of phases has no other structure of this formula, so none was compared.", "The gap in r²SCAN is typically 20 to 30% too narrow, by our tests."], "structure": {"cell": {"a": 4.883, "c": 16.606}, "sites": [["Ca", "3a", 0, 0, 0], ["Al", "6c", 0, 0, 0.177], ["Ge", "3b", 0, 0, 0.5], ["O", "18f", 0.0049, 0.3449, 0.7737]], "relaxed_in": "r²SCAN", "before_relaxation": {"source": "a calculated one from the Open Quantum Materials Database", "space_group": "R-3", "cell": {"a": 4.892, "c": 16.232}, "sites": [["Ca", "3a", 0, 0, 0], ["Al", "6c", 0, 0, 0.1782], ["Ge", "3b", 0, 0, 0.5], ["O", "18f", 0.0054, 0.3445, 0.7716]]}}, "values": {"formation_energy_eV_per_atom": -2.882, "energy_above_hull_meV_per_atom": 75, "cohesive_energy_eV_per_atom": 5.9, "band_gap_eV": 5.51, "gap_is_direct": false, "least_direct_gap_eV": 5.66, "density_g_per_cm3": 3.82, "volume_Å3_per_atom": 11.43, "magnetic_order": "none", "dimensions_of_bonding": 3, "is_polar": false, "nearest_neighbours_Å": {"Al–O": 1.86, "Ge–O": 1.9, "Ca–O": 2.38}, "neighbours": {"Ca": "6 O at 2.38 Å", "Al": "6 O (3 at 1.86 and 3 at 1.97 Å) [AlO₆ octahedron, angles 84 to 102°]", "Ge": "6 O at 1.90 Å [GeO₆ octahedron, angles 85 to 95°]", "O": "2 Al at 1.86 and 1.97 Å, 1 Ge at 1.90 Å and 1 Ca at 2.38 Å"}, "shortest_distances_of_other_pairs_Å": {"Al–Ge": 2.82, "Al–Al": 2.84, "Ca–Al": 2.94, "Ca–Ge": 3.95}, "lowest_mixture_of_other_formulas": [{"formula": "Ca3Al2Ge3O12", "space_group": "Ia-3d", "share_of_atoms": 0.667, "formation_energy_eV_per_atom": -2.782, "structure_is_from": "the Materials Project"}, {"formula": "Al2O3", "space_group": "R-3c", "share_of_atoms": 0.333, "formation_energy_eV_per_atom": -3.308, "structure_is_from": "the Materials Project"}], "energy_above_that_mixture_meV_per_atom": 75}, "notes_on_the_results": {"notes": ["Through its 6 O, Ca shares faces with 2 Al, and corners with 6 Al and 6 Ge. Through its 6 O, Al shares a face with 1 Ca, edges with 3 Al and 3 Ge, and corners with 3 Ca. Through its 6 O, Ge shares edges with 6 Al, and corners with 6 Ca.", "No moments survive from a start with parallel spins.", "The band gap is indirect, from the zone-boundary point k = (0.5, 0, 0.5) to Γ. The least direct gap lies at Γ. Here k is in the reciprocal axes of the conventional cell."]}, "run_times": {"relaxation_and_ground_state": ["The learned potential PET-MAD, first guess at the structure, which DFT may not use (10 atoms): 11 s on 4 vCPUs (AMD EPYC).", "r²SCAN single point, 2 runs (10 atoms): 6 s (81 k-points, spin-polarised) and 11 s (432 k-points) on 4 vCPUs (AMD EPYC).", "r²SCAN relaxation (10 atoms, 81 k-points, 4 steps): 7 s on 4 vCPUs (AMD EPYC).", "r²SCAN single point with band energies, 3 runs (10 atoms, 81 k-points): from 4 s (bands at 19 k-points) to 14 s (bands at 139 k-points) on 4 vCPUs (AMD EPYC), summing to 27 s.", "Together these used 4.1 vCPU-minutes."]}}